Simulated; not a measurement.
{"formula": "C9H4OF4", "space_group": "P1", "property": "band gap under pressure", "method": {"name": "r²SCAN+rVV10, from cells of slightly less and more volume with the shape and atoms relaxed, at 0 K", "program": "dft", "known_error": "In our tests of r²SCAN on nine mostly stiff crystals without moments, the gap's dE/d ln V was on average 1.0 eV from the measured one and its dE/dP 7 meV per GPa, though a soft crystal's error per GPa can be many times that."}, "notes": ["Its molecules, chains or layers are only weakly bound to one another, so the modulus, and any slope per GPa, is rough.", "The remaining notes are on the crystal's structure and ground state.", "In a crystal of molecules, the gap in r²SCAN+rVV10 was typically 35 to 45% narrower than by G₀W₀ in our tests."], "caution": "Some of these results are doubtful; see the notes after them.", "structure": {"cell": {"a": 3.805, "b": 6.165, "c": 8.164, "alpha": 104.58, "beta": 91.89, "gamma": 91.63}, "sites": [["C", "1a", 0, 0, 0], ["C", "1a", 0.0043, 0.955, 0.7022], ["C", "1a", 0.0075, 0.339, 0.2278], ["C", "1a", 0.1918, 0.8995, 0.1078], ["C", "1a", 0.2, 0.2396, 0.3367], ["C", "1a", 0.2857, 0.0157, 0.2721], ["C", "1a", 0.3152, 0.3607, 0.501], ["C", "1a", 0.4237, 0.4636, 0.6399], ["C", "1a", 0.91, 0.2226, 0.0639], ["H", "1a", 0.2893, 0.9812, 0.7106], ["H", "1a", 0.5225, 0.5581, 0.7615], ["H", "1a", 0.9266, 0.8214, 0.5911], ["H", "1a", 0.8777, 0.1099, 0.6978], ["O", "1a", 0.8927, 0.8748, 0.8452], ["F", "1a", 0.2936, 0.6897, 0.0495], ["F", "1a", 0.4729, 0.9135, 0.3693], ["F", "1a", 0.7155, 0.3226, 0.9669], ["F", "1a", 0.9071, 0.5489, 0.2838]], "relaxed_in": "r²SCAN+rVV10", "starting_structure": "a measured one from the Crystallography Open Database"}, "values": {"gap_slope_with_pressure_meV_per_GPa": -70.0, "gap_slope_with_log_volume_eV": 0.92, "least_direct_gap_slope_with_log_volume_eV": 0.92, "hydrostatic_bulk_modulus_GPa": 13.1}, "ground_state": {"method": "r²SCAN+rVV10", "program": "dft", "energy_above_hull_meV_per_atom": 479, "band_gap_eV": 3.62, "magnetic_order": "none"}, "notes_on_the_results": {"notes": ["With 2% less and more volume (steps of 0.02 in ln V), and the shape and atoms relaxed, the pressure changes by +0.29 and −0.24 GPa, which is a bulk modulus of 13.1 GPa. Each 1% of volume changes a by 0.76%, b by 0.11% and c by 0.13%, and the angles too.", "The r²SCAN+rVV10 gap changes by −19 meV when squeezed and by +18 meV when stretched, so dE/d ln V is 0.92 eV and dE/dP is −70.0 meV per GPa.", "The gap stays direct, so the least direct gap has nearly the same slope.", "A slope of under 1 eV in the volume is within the method's error, so even its sign is unsure.", "The remaining notes are on the crystal's structure and ground state.", "Its volume ends 7% smaller than in the measured structure from which it began. The calculation leaves out thermal and zero-point expansion."]}, "run_times": {"this_property": ["r²SCAN+rVV10 relaxation in a fixed cell, 11 runs (18 atoms, 216 k-points): from 12 s (1 step) to 78 s (8 steps) on 16 vCPUs, summing to 5.8 min.", "r²SCAN+rVV10 single point with band energies, 3 runs (18 atoms, 60 k-points, bands at 80 k-points): 7 to 24 s each on 16 vCPUs, summing to 42 s.", "Together these used 1.7 vCPU-hours."]}}